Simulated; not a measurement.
{"formula": "Rb2Cu3F8", "space_group": "C2/m", "property": "band gap", "method": {"name": "HSE06, without phonons or spin–orbit coupling", "program": "dft", "known_error": "In our tests on 44 magnetic insulators of 3d metals, HSE06 missed the measured gap, mostly an edge of absorption, by 0.7 eV on average, and was usually too wide."}, "notes": ["Whether the gap is direct is judged in the zone of the magnetic cell, which is twice as large as the crystal's primitive cell and folds its bands.", "Excitations within a partly filled d shell can absorb light far below this gap.", "The remaining notes are on the crystal's structure and ground state.", "r²SCAN can choose the wrong magnetic order, or give one to a crystal that really has none."], "values": {"band_gap_eV": 4.47, "gap_type": "direct", "least_direct_gap_eV": 4.47, "sizes_of_the_largest_moments_within_atomic_spheres_μB": {"Cu": 0.83}}, "structure": {"cell": {"a": 11.824, "b": 5.875, "c": 6.36, "beta": 105.79}, "sites": [["Rb", "4i", 0.2896, 0, 0.8305], ["Cu", "2a", 0, 0, 0], ["Cu", "4h", 0, 0.2497, 0.5], ["F", "4i", 0.1012, 0, 0.4617], ["F", "4i", 0.3941, 0, 0.5027], ["F", "8j", 0.0729, 0.2219, 0.868]], "relaxed_in": "r²SCAN", "starting_structure": "a calculated one from the Alexandria database"}, "ground_state": {"method": "r²SCAN", "program": "dft", "energy_above_hull_meV_per_atom": 74, "band_gap_eV": 1.13, "magnetic_order": "antiferromagnetic"}, "run_times": {"this_property": ["HSE06 single point with band energies (26 atoms, 18 k-points, bands at 6 k-points, spin-polarised): 69 s on 16 vCPUs (Intel Xeon)."]}}